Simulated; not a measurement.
{"formula": "LaCu2In", "space_group": "Fm-3m", "property": "phonon-limited electrical resistivity", "method": {"name": "An attempt at harmonic phonons and their coupling to the electrons by linear response in r²SCAN, without spin–orbit coupling", "program": "dft", "known_error": "In our tests, several metals that have been made had an imaginary phonon in PBEsol, and of the 48 that didn't, three had one in r²SCAN."}, "notes": ["The remaining notes are on the crystal's structure and ground state.", "A real form can lie above another if it is made at high pressure or temperature. DFT can also misrank two forms, as r²SCAN puts rutile above anatase, and hcp Co above bcc."], "values": {"resistivity_300K_microohm_cm": null}, "structure": {"cell": {"a": 6.852}, "sites": [["La", "4a", 0, 0, 0], ["Cu", "8c", 0.25, 0.25, 0.25], ["In", "4b", 0.5, 0.5, 0.5]], "relaxed_in": "r²SCAN", "starting_structure": "a measured one from the Crystallography Open Database"}, "ground_state": {"method": "r²SCAN", "program": "dft", "energy_above_hull_meV_per_atom": 68, "magnetic_order": "none"}, "notes_on_the_results": {"notes": ["No value is given. In r²SCAN it has an imaginary harmonic phonon, of 0.6i meV at q = (1, 0, 0) in the reciprocal axes of the cell that is given, which is small enough to be an error of the meshes or the functional. Over the two modes of that frequency, Cu has 84% of the atoms' mean square displacement and La 16%. Of the mean square motion between Cu and its nearest neighbours (In and La), 18% is along the bonds and the rest across them. There were 4 runs, in which the phonons' mesh, the k-points and the Fermi surface's mesh stood for supercells of the following widths. At 12, 36 and 95 Å, a calculated phonon was imaginary, at 1.0i meV. At 12, 47 and 95 Å, some phonons came out imaginary between the calculated wavevectors. At 15, 58 and 97 Å, the same happened. At 19, 58 and 97 Å, a calculated phonon was imaginary, at 0.6i meV.", "The remaining notes are on the crystal's structure and ground state.", "Another structure of this formula, one from Alexandria in space group Pmma, lies 32 meV per atom below the crystal."]}, "run_times": {"this_property": ["r²SCAN single point (4 atoms, 5×5×5 k-mesh): 4 s on 4 vCPUs (Intel Xeon 6975P-C).", "r²SCAN relaxation, 2 runs (4 atoms): 7 s (8×8×8 k-mesh, 3 steps) and 10 s (14×14×14 k-mesh, 4 steps) on 4 vCPUs (Intel Xeon).", "r²SCAN DFPT electron–phonon coupling with its ground state, Boltzmann resistivity and Eliashberg equations, stopped early after an imaginary phonon (4 atoms, 432 k-points, 16-point q-mesh): 4.4 min on 16 vCPUs (AMD EPYC).", "r²SCAN DFPT electron–phonon coupling with its ground state, Boltzmann resistivity and Eliashberg equations, completed despite an imaginary phonon (4 atoms, 1,024 k-points, 16-point q-mesh, 8,192-point fine k- and q-mesh): 6.5 min on 16 vCPUs (AMD EPYC).", "r²SCAN DFPT electron–phonon coupling with its ground state, Boltzmann resistivity and Eliashberg equations, completed despite an imaginary phonon, 2 runs (4 atoms, 12×12×12 k-mesh, 20×20×20 fine k- and q-mesh): 1.9 min (3×3×3 q-mesh) and 2.8 min (4×4×4 q-mesh) on 60 vCPUs (Intel Xeon).", "Together these used 7.6 vCPU-hours."]}}